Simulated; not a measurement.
{"formula": "PdAg2Bi", "space_group": "F-43m", "property": "plasma frequency and Fermi velocity", "method": {"name": "r²SCAN", "program": "The DFT code and BoltzTraP2 26.3.1", "known_error": "In our tests on 28 metals, its plasma frequencies missed the measured ones by 13% in the median and were mostly too high, most of all in the magnets Fe and FeSn, at 1.7 and 2.6 times the measured."}, "notes": ["BoltzTraP2 interpolated the bands from 104 irreducible k-points. The sums over the Fermi surface are at 300 K, without spin–orbit coupling. The plasma frequency is Drude's, unscreened. All electrons are taken to have one mean free path λ, which isn't calculated. Correlations that make electrons heavier are left out."], "structure": {"cell": {"a": 6.758}, "sites": [["Pd", "4a", 0, 0, 0], ["Ag", "4b", 0.5, 0.5, 0.5], ["Ag", "4c", 0.25, 0.25, 0.25], ["Bi", "4d", 0.75, 0.75, 0.75]], "relaxed_in": "r²SCAN", "starting_structure": "a calculated one from the Open Quantum Materials Database"}, "values": {"plasma_frequency_eV": 5.2, "rms_fermi_velocity_1e5_m_per_s": 8.68, "resistivity_times_mean_free_path_1e-16_ohm_m2": 16.5}, "ground_state": {"method": "r²SCAN", "program": "dft", "energy_above_hull_meV_per_atom": 118, "magnetic_order": "none"}, "notes_on_the_results": {"notes": ["On their own k-mesh, these sums have 0.27 states per eV and atom at the Fermi level.", "The remaining notes are on the crystal's structure and ground state.", "Spin–orbit coupling takes the ground state's density of states at the Fermi level from 0.26 to 0.31 per eV per atom."]}, "run_times": {"this_property": ["r²SCAN single point with band energies, 3 runs (4 atoms, 8×8×8 k-mesh): from 7 s (bands at 45 k-points) to 24 s (bands at 320 k-points) on 4 vCPUs, summing to 44 s.", "BoltzTraP2, band interpolation and Boltzmann transport, 2 runs (4 atoms, 2 bands): 8 s (45 irreducible k-points) and 8 s (104 irreducible k-points) on 4 vCPUs (AMD EPYC).", "Together these used 4.0 vCPU-minutes."]}}